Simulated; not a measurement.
{"formula": "CsU2O4F5", "space_group": "Cmcm", "property": "effective masses", "method": {"name": "r²SCAN without spin–orbit coupling or phonons, as the bare bands' conductivity masses, averaged over each edge's carriers at 300 K", "program": "The DFT code and BoltzTraP2 26.3.1"}, "notes": ["A carrier's mass is the harmonic mean over directions.", "The distance to the next band is the least at one k-point, among the states within 0.1 eV of the edge.", "A density-of-states mass gives the effective density of states at 300 K, and can lie under the conductivity mass where a band isn't parabolic.", "Values are capped at 50 mₑ. A heavier mass is only rough, and the interpolation's noise can make it far too light.", "In reality an actinide's 5f bands are much changed by spin–orbit coupling and by correlation, which are left out, so the figures for any edge that is made of them are only a rough guide.", "Coordinates of k are in the reciprocal axes of the conventional cell.", "The remaining notes are on the crystal's structure and ground state.", "Where empty 5f levels set the gap, that in r²SCAN can be far narrower than a hybrid functional's, and we haven't tested it against measurement.", "With spin–orbit coupling a gap in r²SCAN is usually too narrow, so it needn't be nearer the real one than the gap without."], "caution": "Some of these results are doubtful; see the notes after them.", "structure": {"cell": {"a": 12.151, "b": 12.198, "c": 12.395}, "sites": [["Cs", "8e", 0.2272, 0, 0], ["U", "8f", 0, 0.2786, 0.0707], ["U", "8g", 0.1788, 0.7235, 0.25], ["O", "8f", 0, 0.135, 0.0423], ["O", "8f", 0, 0.4214, 0.0965], ["O", "8g", 0.1337, 0.8617, 0.25], ["O", "8g", 0.228, 0.5859, 0.25], ["F", "4c", 0, 0.2361, 0.25], ["F", "4c", 0, 0.6672, 0.25], ["F", "16h", 0.1187, 0.3033, 0.5726], ["F", "16h", 0.1812, 0.2722, 0.133]], "relaxed_in": "r²SCAN", "starting_structure": "a measured one from the Crystallography Open Database"}, "values": {"electron_mass_mₑ": 17, "electron_masses_by_direction_mₑ": {"along c": 11, "along a": 12, "along b": "over 50"}, "electron_density_of_states_mass_mₑ": 16, "effective_density_of_conduction_states_at_300_K_per_cm3": 1.5e+21, "conduction_bottom_at": "zone-boundary point k = (0, 1, 0)", "distance_to_the_next_conduction_band_eV": 0.0, "hole_mass_mₑ": 6.5, "hole_masses_by_direction_mₑ": {"along a": 6.0, "along c": 6.4, "along b": 7.2}, "hole_density_of_states_mass_mₑ": 5.3, "effective_density_of_valence_states_at_300_K_per_cm3": 3e+20, "valence_top_at": "Γ", "distance_to_the_next_valence_band_eV": 0.0}, "ground_state": {"method": "r²SCAN", "program": "dft", "energy_above_hull_meV_per_atom": 0, "magnetic_order": "none"}, "notes_on_the_results": {"notes": ["The conduction band comes within 0.02 eV of its bottom at Γ too.", "Electrons, whose edge lies at the zone-boundary point k = (0, 1, 0): 10.9 mₑ along c, 12.4 along a and over 10000 along b, with a harmonic mean of 17.5. Their band comes within 0.02 eV of that edge at Γ, where the gap counts as direct. Their density-of-states mass, with all bands and valleys, is 15.5 mₑ. At the edge's own wavevector, the next band lies 0.05 eV higher. Among the states within 0.1 eV of the edge, that vertical distance falls to zero.", "The remaining notes are on the crystal's structure and ground state.", "The ground state's band edges weren't searched for again with spin–orbit coupling, so its gap with that may be too wide."], "on_the_method": {"known_error": "We have no test on bands as narrow as its electrons' and holes', whose masses depend strongly on the functional, and whose real carriers often hop as small polarons."}}, "run_times": {"this_property": ["r²SCAN single point with band energies, 5 runs (48 atoms, 16 k-points): from 19 s (bands at 18 k-points) to 2.5 min (bands at 320 k-points) on 16 vCPUs (AMD EPYC), summing to 7.0 min.", "BoltzTraP2, band interpolation and Boltzmann transport (48 atoms, 39 bands, 187 irreducible k-points): 7 s on 4 vCPUs (AMD EPYC).", "Together these used 1.9 vCPU-hours."]}}